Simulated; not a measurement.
{"fragment": "CH3NC", "formula": "C2H3N", "face": "Mo(110)", "about": "Part of a network of reactions for the thermal atomic layer deposition of Mo on itself. The slab was cut from the crystal at rev-vdW-DF2's lattice (a = 3.149 Å), and is 6.7 Å thick, with its lowest 50% of atoms held. In rev-vdW-DF2's tests of this slab with Cl, CO and an adatom, a finer k-mesh than the energies' moved an energy of adsorption by up to 0.03 eV (1.5%), a wider cell (where the site was the same) by 0.02 eV (0.8%), and more held layers by 0.02 eV (0.9%), where the percentages are of those energies' mean size. ", "method": "Plane-wave PAW DFT. rev-vdW-DF2 made the structures and vibrations, from starts that learned potentials proposed, and r²SCAN+rVV10, optB88-vdW and RPBE are single points on those structures. optB88-vdW is close kin to rev-vdW-DF2, so their agreement shows little, and RPBE has no dispersion, so it binds large fragments too weakly. A star marks what is adsorbed. Each fragment is alone in its cell on a clean face, where a film that grows is crowded and rough. Energies are electronic, with no zero-point energy unless they say so. The slab is Mo64, with its lowest 32 atoms held, in a cell of 1.12 nm² by 22.5 Å, with a dipole correction. Its k-mesh is 2×2 shifted for structures and 3×3 for energies, which are extrapolated from a Gaussian smearing of 0.2 eV. Each energy had a search for lower electronic states. rev-vdW-DF2's also tested for a magnet, and the other methods have spin only where it found one. Free molecules and solids were relaxed in rev-vdW-DF2 too, in cells and meshes of their own, and each method has one cutoff for them and the slab. Atoms count as bonded within 1.22 times the sum of their covalent radii plus 0.1 Å, and hollows of different stacking aren't told apart. Wavenumbers are with the slab held still, so by the reduced mass the stretch of a bond to one of its atoms is too low, by up to about half where that atom is much the lighter.", "search": "The learned potential PET-MAD relaxed 112 starts, which were made by docking it at random sites. It then tried 64 changes to the lowest. Another learned potential relaxed 144 more starts. DFT relaxed 2 of the proposed structures.", "known_errors": ["Against 9 binding energies of H, O and small molecules on Ru, Rh and Ir, derived from measurements, the mean absolute error was 0.33 eV (29% of the mean size) in rev-vdW-DF2, 0.49 (43%) in r²SCAN+rVV10, 0.33 (29%) in optB88-vdW and 0.29 (25%) in RPBE. In rev-vdW-DF2, all of them were too strong. RPBE's error is mostly that of NH₃ and two alkanes, which it binds too weakly or not at all. In rev-vdW-DF2, 7 differences between them of over 0.2 eV (0.61 on average) were 25% off, and 100% had the right sign. So rev-vdW-DF2 missed our pass mark (0.2 eV and 25%, with differences under 50% off and 85% right in sign). Trends between faces are barely tested. No measured case had a halogen, a precursor or a large ligand, or was on Mo or a compound.", "A random 75 early fragments were searched again, about three times as hard and from another seed. In rev-vdW-DF2 that found a state over 0.1 eV lower (3% of a mean formation energy) in 6 of them, by at most 0.8 eV. The larger ones among them had had about 50 to 65 starts on PET-MAD, where later ones have 112."], "formation_energy_eV": {"reaction": "2 CH4(g) + NH3(g) → CH3NC* + 4 H2(g)", "rev-vdW-DF2": 1.13, "r²SCAN+rVV10": 1.33, "optB88-vdW": 1.13, "RPBE": 2.22, "range": "1.09 eV, 75% of their mean size (0.20 eV without RPBE)", "signs": "agree"}, "in_rev-vdW-DF2": {"bonded": "C to 3 Mo; N to 3 Mo", "bonds_to_the_slab_Å": {"C1–Mo(s)": [2.02, 2.16, 2.16], "N2–Mo(s)": [2.21, 2.36, 2.36]}, "own_bonds_Å": {"C1–N2": 1.37, "N2–C3": 1.48, "C3–H4": 1.1, "C3–H5": 1.1, "C3–H6": 1.1}, "bader_charge_e": -1.18, "bader_charges_e": {"C1": -0.39, "N2": -1.19, "C3": 0.3, "H4": 0.04, "H5": 0.03, "H6": 0.04}, "work_function_eV": {"clean": 4.84, "with_it": 4.4}, "d_band_centre_of_the_bonded_atoms_when_clean_eV": -0.21, "largest_move_of_a_slab_atom_Å": 0.16, "wavenumbers_cm-1": "85 117 159 289 329 336 432 602 906 1074 1108 1196 1387 1422 1427 2934 3015 3028", "poses_and_their_eV_above_it_on_the_structures_mesh": [["C to 3 Mo; N to 3 Mo", 0.0], ["C to 3 Mo; N to 2 Mo", 0.13]], "structure_Å": "C1 0.00 0.00 1.27; N2 1.09 -0.77 1.59; C3 1.43 -1.01 3.01; H4 1.64 -0.05 3.50; H5 2.33 -1.65 3.07; H6 0.59 -1.50 3.51; Mo(s) -0.40 -1.71 0.02; Mo(s) -1.36 0.96 0.12; Mo(s) 1.48 0.94 0.02; Mo(s) 2.39 -1.69 0.06"}, "run_times": ["a search for a fragment's poses with the learned potential PET-MAD (70 atoms): 306 s on 16 vCPUs (AMD EPYC).", "relaxations with a learned potential, and not DFT (70 atoms): 20 s on one shared H100.", "rev-vdW-DF2 relaxation of a slab, 3 runs (64 to 70 atoms): 29 to 104 s each on 16 vCPUs (AMD EPYC, Intel Xeon).", "rev-vdW-DF2 single point on a slab, with a search for lower electronic states, 3 runs (64 to 70 atoms): 19 to 670 s each on 16 vCPUs (AMD EPYC, Intel Xeon).", "r²SCAN+rVV10 single point on a slab, with a search for lower electronic states, 2 runs (64 to 70 atoms): 123 to 540 s each on 16 vCPUs (AMD EPYC, Intel Xeon).", "optB88-vdW single point on a slab, with a search for lower electronic states, 2 runs (64 to 70 atoms): 37 to 47 s each on 16 vCPUs (AMD EPYC).", "RPBE single point on a slab, with a search for lower electronic states, 2 runs (64 to 70 atoms): 31 to 32 s each on 16 vCPUs (AMD EPYC).", "rev-vdW-DF2 force constants of an adsorbate by finite differences in the DFT code (70 atoms): 548 s on 16 vCPUs (AMD EPYC)."]}